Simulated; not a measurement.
{"formula": "Ra2CuO3", "space_group": "Immm", "property": "relaxed structure and formation energy", "method": {"name": "r²SCAN", "program": "dft", "known_error": "On oxides and halides in our tests, it missed measured formation enthalpies by 0.07 eV per atom and volumes by 1% on average."}, "notes": ["A learned potential took the relaxation's first steps, and DFT finished it. No distortion of lower symmetry was looked for, except any that an order of spins or orbitals brings, so the crystal may be unstable against one.", "The values with spin–orbit coupling rest on a further run, with no atom moved and the spins started along c. All the others leave it out.", "The hull is built from a list of measured and predicted phases of these elements, in the same method. Most of those were relaxed by a learned potential and then loosely by DFT, which in a few left the potential's cell as it was.", "In our tests the cohesive energies of 22 transition metals missed by 0.4 eV per atom on average, and a compound carries its elements' errors in proportion.", "A label such as O1 counts that element's sites, in the structure's order.", "The formation energy is relative to bcc Ra, fcc Cu and O₂ molecules.", "Our list of phases has no other structure of this formula, so none was compared.", "Nearly all the compounds of Ra from which the hull is built are copies of like elements' compounds, so a missing competing phase is likelier than usual.", "Radium has no stable isotope, so this crystal is radioactive.", "Its gap is called direct or indirect in the zone of the magnetic cell, which is twice as large as the crystal's primitive cell and folds its bands.", "r²SCAN can choose the wrong magnetic order, or give one to a crystal that really has none."], "caution": "Some of these results are doubtful; see the notes after them.", "structure": {"cell": {"a": 3.925, "b": 4.203, "c": 13.406}, "sites": [["Ra", "4i", 0, 0, 0.3551], ["Cu", "2a", 0, 0, 0], ["O", "2d", 0.5, 0, 0.5], ["O", "4i", 0, 0, 0.1426]], "relaxed_in": "r²SCAN", "before_relaxation": {"source": "a guess, made by putting other elements into another crystal's structure, with its cell estimated from like compounds, by learned potentials and a fit to DFT's volumes", "space_group": "Immm", "cell": {"a": 3.902, "b": 4.191, "c": 13.349}, "sites": [["Ra", "4i", 0, 0, 0.3595], ["Cu", "2a", 0, 0, 0], ["O", "2d", 0.5, 0, 0.5], ["O", "4i", 0, 0, 0.1461]]}}, "values": {"formation_energy_eV_per_atom": -2.024, "energy_above_hull_meV_per_atom": 0, "cohesive_energy_eV_per_atom": 4.58, "band_gap_eV": 0.81, "gap_is_direct": false, "least_direct_gap_eV": 0.94, "density_g_per_cm3": 8.46, "volume_Å3_per_atom": 18.43, "magnetic_order": "antiferromagnetic", "kind_of_order_is_decided_in_this_method": true, "net_moment_μB_per_formula_unit": 0.0, "formation_energy_with_spin_orbit_eV_per_atom": -2.028, "band_gap_with_spin_orbit_eV": 0.8, "dimensions_of_bonding": 3, "is_polar": false, "nearest_neighbours_Å": {"Cu–O": 1.91, "Ra–O": 2.76}, "neighbours": {"Ra": "7 O (2 at 2.76, 1 at 2.85 and 4 at 2.88 Å)", "Cu": "4 O (2 at 1.91 and 2 at 2.10 Å) [CuO₄ square]", "O1": "2 Cu at 2.10 Å (180° apart) and 4 Ra at 2.76 Å", "O2": "1 Cu at 1.91 Å and 5 Ra (1 at 2.85 and 4 at 2.88 Å)"}, "shortest_distances_of_other_pairs_Å": {"Ra–Cu": 3.47, "Ra–Ra": 3.89, "Cu–Cu": 3.93}, "lowest_mixture_of_other_formulas": [{"formula": "RaCuO2", "space_group": "Cmcm", "share_of_atoms": 0.667, "formation_energy_eV_per_atom": -1.75, "structure_is_by_analogy": true}, {"formula": "RaO", "space_group": "Fm-3m", "share_of_atoms": 0.333, "formation_energy_eV_per_atom": -2.527, "structure_is_by_analogy": true}], "energy_above_that_mixture_meV_per_atom": -15}, "notes_on_the_results": {"notes": ["Through its 7 O, Ra shares faces with 2 Ra, edges with 7 Ra and 4 Cu, and corners with 6 Ra and 1 Cu. Through its 4 O, Cu shares edges with 8 Ra, and corners with 2 Ra and 2 Cu (Cu–O–Cu 180°).", "The relaxed crystal is itself among the listed phases, one built by analogy with a form of Ba₂CuO₃.", "Without a U, the gap in r²SCAN of a compound with moments on an open d shell can be several times too narrow."]}, "run_times": {"relaxation_and_ground_state": ["The learned potential PET-MAD, first guess at the structure, which DFT may not use (6 atoms): 12 s on 4 vCPUs (AMD EPYC).", "r²SCAN single point, 8 runs: from 15 s (6 atoms, 240 k-points, light settings) to 46 s (6 atoms, 784 k-points) on 4 vCPUs (Intel Xeon), summing to 4.3 min.", "r²SCAN single point, 6 runs (12 atoms, spin-polarised): from 20 s (120 k-points, light settings) to 2.2 min (200 k-points) on 16 vCPUs, summing to 5.0 min.", "r²SCAN relaxation, 2 runs (6 atoms, 392 k-points): 2.0 min (7 steps) and 3.4 min (8 steps) on 4 vCPUs (Intel Xeon).", "r²SCAN relaxation, 3 runs (spin-polarised, 7 steps): from 34 s (6 atoms, 392 k-points) to 1.7 min (12 atoms, 90 k-points) on 16 vCPUs, summing to 3.4 min.", "r²SCAN single point with band energies, 3 runs (12 atoms, 200 k-points, spin-polarised): from 29 s (bands at 195 k-points) to 66 s (bands at 66 k-points) on 16 vCPUs, summing to 2.3 min.", "r²SCAN single point with band energies (12 atoms, 60 k-points, bands at 11 k-points, spin-polarised): 56 s on 4 vCPUs (Intel Xeon).", "r²SCAN+SOC single point with band energies (12 atoms, 60 k-points, bands at 11 k-points): 3.2 min on 16 vCPUs (Intel Xeon).", "Together these used 4.4 vCPU-hours."]}}